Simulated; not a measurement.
{"formula": "Sr3CaSb2S", "space_group": "Immm", "property": "effective masses", "method": {"name": "r²SCAN+rVV10 without spin–orbit coupling or phonons, as the bare bands' conductivity masses, averaged over each edge's carriers at 300 K", "program": "The DFT code and BoltzTraP2 26.3.1", "known_error": "In our tests against HSE06 with spin–orbit coupling, r²SCAN's mean masses were 8% off for the electrons of 12 semiconductors and 13% off for the holes of nine, which were mostly too light."}, "notes": ["A carrier's mass is the harmonic mean over directions.", "The distance to the next band is the least at one k-point, among the states within 0.1 eV of the edge.", "Spin–orbit coupling on its heavy atoms can change the masses markedly.", "Coordinates of k are in the reciprocal axes of the conventional cell.", "The remaining notes are on the crystal's structure and ground state.", "Without spin–orbit coupling, a narrow gap in r²SCAN+rVV10 of a compound of Sb, Te, Hg or Tl can be too wide as well as too narrow.", "With spin–orbit coupling a gap in r²SCAN+rVV10 is usually too narrow, so it needn't be nearer the real one than the gap without."], "structure": {"cell": {"a": 5.209, "b": 5.393, "c": 17.2}, "sites": [["Sr", "2a", 0, 0, 0], ["Sr", "4j", 0.5, 0, 0.3239], ["Ca", "2c", 0.5, 0.5, 0], ["Sb", "4j", 0.5, 0, 0.1327], ["S", "2d", 0.5, 0, 0.5]], "relaxed_in": "r²SCAN+rVV10", "starting_structure": "a calculated one from the Alexandria database"}, "values": {"electron_mass_mₑ": 0.33, "electron_masses_by_direction_mₑ": {"along b": 0.19, "along a": 0.34, "along c": 0.94}, "electron_density_of_states_mass_mₑ": 0.37, "effective_density_of_conduction_states_at_300_K_per_cm3": 5.7e+18, "conduction_bottom_at": "zone-boundary point k = (0, 0, 1)", "distance_to_the_next_conduction_band_eV": 0.21, "hole_mass_mₑ": 0.56, "hole_masses_by_direction_mₑ": {"along c": 0.27, "along b": 1.1, "along a": 1.2}, "hole_density_of_states_mass_mₑ": 0.85, "effective_density_of_valence_states_at_300_K_per_cm3": 2e+19, "valence_top_at": "Γ", "distance_to_the_next_valence_band_eV": 0.0}, "ground_state": {"method": "r²SCAN+rVV10", "program": "dft", "energy_above_hull_meV_per_atom": 77, "magnetic_order": "none"}, "run_times": {"this_property": ["r²SCAN+rVV10 single point with band energies (7 atoms, 36 k-points, bands at 48 k-points): 12 s on 4 vCPUs (AMD EPYC).", "r²SCAN+rVV10 single point with band energies, 5 runs (7 atoms, 36 k-points): from 8 s (bands at 232 k-points) to 9 s (bands at 320 k-points) on 16 vCPUs (AMD EPYC), summing to 43 s.", "BoltzTraP2, band interpolation and Boltzmann transport (7 atoms, 6 bands, 638 irreducible k-points): 24 s on 4 vCPUs (AMD EPYC).", "Together these used 14 vCPU-minutes."]}}